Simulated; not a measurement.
{"formula": "Ba2DyCu4O8", "space_group": "Cmmm", "property": "Bader charges", "method": {"name": "r²SCAN, with Bader's analysis of the density", "program": "our DFT code", "known_error": "In our tests on ten compounds of lanthanides with 4f in the core, our DFT code's charge on the lanthanide was 0.03 to 0.08 e higher than VASP's, and no other element's differed by more."}, "notes": ["Sites are numbered by element in the order of the structure's list, and are given only where an element's atoms differ by 0.05 e or more.", "A Bader charge is not an oxidation state: in a salt it's usually smaller, and in an alloy it also counts how the atoms share the space.", "Our own script averages the atoms' charges, and gives any maximum of the density on a bond between two like atoms of a non-metal or metalloid to those atoms.", "Electrons between the atoms, as in an electride, count as an atom's unless the density has a maximum there.", "The remaining notes are on the crystal's structure and ground state.", "Dy is calculated as trivalent, with its 4f electrons held in the core, so their moment and levels are left out. Its PAW file is pslibrary's, regenerated with an added f projector that was set by agreement with VASP.", "Without a U, r²SCAN can turn an insulating oxide or halide with moments into a metal.", "r²SCAN can give a metal moments that are too large, or that the real one lacks, and can choose the wrong order."], "values": {"mean_charges_e": {"Ba": 1.57, "Dy": 2.2, "Cu": 1.11, "O": -1.22}, "charges_of_unlike_sites_e": {"O1": -1.27, "O2": -1.27, "O3": -1.08, "O4": -1.25}, "mean_basin_volumes_Å3": {"Ba": 22.1, "Dy": 12.7, "Cu": 11.1, "O": 12.5}}, "structure": {"cell": {"a": 3.852, "b": 27.091, "c": 3.855}, "sites": [["Ba", "4i", 0, 0.1351, 0], ["Dy", "2a", 0, 0, 0], ["Cu", "4j", 0, 0.2872, 0.5], ["Cu", "4j", 0, 0.4392, 0.5], ["O", "4i", 0, 0.4474, 0], ["O", "4j", 0, 0.0523, 0.5], ["O", "4j", 0, 0.2182, 0.5], ["O", "4j", 0, 0.3544, 0.5]], "relaxed_in": "r²SCAN", "starting_structure": "a calculated one from the Materials Project"}, "ground_state": {"method": "r²SCAN", "program": "our DFT code", "energy_above_hull_meV_per_atom": 0, "magnetic_order_without_4f_moments": "antiferromagnetic"}, "run_times": {"this_property": ["Our DFT code, r²SCAN single point with Bader charges (30 atoms, 242 k-points, spin-polarised): 1.7 min on 16 vCPUs (AMD EPYC)."]}}